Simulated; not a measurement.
{"property": "core-level binding energies and their shifts (XPS)", "surface": "amorphous InGaZnO₄ with 6.9 OH per nm²", "species": "NH3 (ammonia), adsorbed whole. Its N is bonded to 1 Ga of the surface. It donates 1 hydrogen bond.", "structure_from": "r²SCAN+rVV10 in our DFT code relaxed it, after a search with a learned potential. It's the lowest structure found in which the adsorbate stays whole, and its reactions, which may lead lower, weren't searched for. In that functional it lies at -1.03 eV from the clean slab and the free adsorbate.", "series": ["Core levels after adsorption of the hydrides of C, N, O and F on amorphous InGaZnO₄ with 6.9 OH per nm², changing the element", "Core levels after adsorption of the hydrides of group 15 on amorphous InGaZnO₄ with 6.9 OH per nm², changing the element", "Core levels after adsorption of NHx on amorphous InGaZnO₄ with 6.9 OH per nm², changing the number of H", "Core levels after adsorption of NH3 on hydroxylated amorphous oxides, changing the oxide"], "slab": "The slab was cut from a glass that the learned potential PET-MAD-S 1.6 quenched from the melt, and that r²SCAN+rVV10 relaxed to zero stress. Its lower part is held, and carries three split water molecules. That potential placed the water, and annealed the slab, and r²SCAN+rVV10 then chose among several forms. Here its cell has 55 O, 12 Zn, 12 In, 12 Ga, 17 H and N in all, on 1.16 nm², which makes 0.86 of the added species per nm². This is one patch of 1.2 nm² of one glass, whose sites differ from each other and from other patches'. The clean face is metastable, as a rearranged form of a slab of 105 atoms lies about 0.4 eV lower in r²SCAN+rVV10.", "definition": "A binding energy is the energy that takes one electron out of that atom's core shell, with the other electrons relaxed and the nuclei held, as in the main line of an X-ray photoelectron spectrum (XPS). It counts from the clean face's vacuum level, with the substrate's own lines held where they are on the clean face, as spectra are aligned in practice. A measured spectrum counts from the sample's Fermi level, and so lies several eV lower, so it's the distances between the lines here, the substrate's included, that compare with one. A shift is this line less the other, so that a positive one is a higher binding energy. Its initial-state part is the change in the depth of the shell's Kohn–Sham level without a hole, and its final-state part is the rest, which is negative where the hole is better screened. Satellites, multiplets and vibrations are left out.", "method": "Plane-wave PAW DFT in VASP 6.6.1, in r²SCAN, HSE06 and PBEsol, all on that one structure, with a cutoff of 450 eV, real-space projectors, Gaussian smearing of 0.05 eV, the Γ point, and the Coulomb kernel cut off across the vacuum. The PAW files are O, Zn, In_d, Ga_d, H and N_GW. Each energy is the difference of two self-consistent total energies, with and without the hole (ΔSCF). The hole is spherical and has no spin, and the rest of the core is frozen. The runs have no spin. The electron leaves the slab. Our own classical correction turns the thin slab, with a hole in every cell, into a thick solid with one hole. It treats the hole as a charge in a layered dielectric (after Komsa and Pasquarello, Phys. Rev. Lett. 110, 095505, 2013), whose permittivity is the slab's own answer to a field in r²SCAN. With a hole the bands' fillings are held, with few or no empty bands, so VASP's warnings of too few bands and of their order are expected. The energy is minimised until a step gains under 3 meV, or for at most 16 steps (twice, if those still gain over 30), in PBEsol from the ground state's orbitals, and then in each other functional from the last one's. That aims at the state which grows out of the ground state, though where the hole pulls an empty level down, electrons can drift into it. Charges are Bader's, from critic2, and count the hole's own. They're only a rough guide to a shift, since a hole makes its atom's basin swell, and the border between two atoms of one element moves easily. So a species' gain of Bader electrons overstates what the hole draws from the slab, most of all where its atom is bonded to the surface. A bond here is a distance within about 0.4 Å of the sum of two covalent radii.", "scale": "The calculation gives only differences, so each functional is made to match one measured line of each element, which no shift depends on: N 1s at 405.52 eV in NH3 gas (as given by Jana and Herbert, 2023); Ga 2p3/2 at 1116.4 eV from the Fermi level in gallium (as given by the X-Ray Data Booklet), with HSE06 made to match r²SCAN on GaMe3 gas instead; In 3d5/2 at 443.9 eV from the Fermi level in indium (as given by the X-Ray Data Booklet), with HSE06 made to match r²SCAN on InMe3 gas instead; O 1s at 539.9 eV in H2O gas (as given by Ozaki et al., 2016); Zn 2p3/2 at 1021.8 eV from the Fermi level in zinc (as given by the X-Ray Data Booklet), with HSE06 made to match r²SCAN on ZnMe2 gas instead. ", "known_errors": "Our lab check was on OH, water and small molecules on oxides, half of them on TiO₂. r²SCAN missed 14 measured shifts between two lines of one element in one sample by 0.30 eV on average, or 11% of their mean size (HSE06 by 0.31 eV and PBEsol by 0.29 eV), and by 1.1 at most, and had the right sign in 14 of the 14 of 0.2 eV or more. It missed 4 distances between lines of unlike elements by 0.34 eV on average, or 0.16% (HSE06 by 0.26 eV and PBEsol by 0.53 eV), and by 0.5 at most. That met our own marks. It had no case like this one, with such a species on this sort of substrate, so these values' errors may be larger. The scale of Ga, In and Zn is set in a metallic crystal, and carries over to other materials less well. On such scales r²SCAN's binding energies of gases were off from measurements by -0.1 to +0.1 eV for Sn, -1.2 to -0.3 eV for Ti, -1.1 to -0.3 eV for Cr, +0.3 to +0.4 eV for Fe and +0.2 to +0.9 eV for Co (at most 0.3%), and no other element was tested. A distance between such a line and another element's has that error too, and shifts between like compounds should be surer. On the molecules by which we chose the PAW files, r²SCAN's shifts differed on average from those of all-electron PySCF, whose whole core relaxes, by 0.04 eV for N (1%; 8 molecules; 0.02 eV in the final-state part alone), 0.04 eV for Ga (2%; 4 molecules; 0.29 eV in the final-state part alone), 0.04 eV for In (2%; 3 molecules; 0.08 eV in the final-state part alone), 0.03 eV for O (2%; 8 molecules; 0.05 eV in the final-state part alone) and 0.14 eV for Zn (6%; 3 molecules; 0.29 eV in the final-state part alone). In tests on a few insulators and semiconductors, a line moved by 0.03 eV on average and 0.16 at most with the holes twice as far apart, at the same coverage (21 holes, in PBEsol); by 0.03 eV on average and 0.10 at most with a thicker slab (9 holes, in PBEsol); by 0.01 eV on average and 0.08 at most with a finer k-mesh (15 holes, in PBEsol); by 0.03 eV on average and 0.13 at most with a cutoff of 600 eV and exact projectors (9 holes, in r²SCAN). Between our thin slabs of one compound, the distance of the substrate's own lines from each other varies by up to about 0.4 eV (0.7 in SrTiO₃). No shift of a surface species from a free molecule was checked against measurements, and such a one also has the error of the face's vacuum level. The lines are for this coverage, and include the field of the species in the other cells. In three PBEsol tests outside metals, a quarter of the coverage moved a line by 0.14 to 0.37 eV, or 14 to 27% of the species' change to the vacuum level. A line also depends on its structure: bonds 0.02 Å shorter moved one molecule's Hf 4f by 0.22 eV.", "substrate": {"about": "Its own lines are of a hole on one atom near the clean slab's middle, which is only 5 Å under its outermost atoms, moved by their initial-state shifts to the mean of that element's atoms there.", "binding_energy_eV": {"In 3d5/2": {"r²SCAN": 448.97, "HSE06": 449.05, "PBEsol": 448.82}, "Ga 2p3/2": {"r²SCAN": 1121.72, "HSE06": 1121.84, "PBEsol": 1121.49}, "Zn 2p3/2": {"r²SCAN": 1025.85, "HSE06": 1025.97, "PBEsol": 1025.75}, "O 1s": {"r²SCAN": 534.55, "HSE06": 534.54, "PBEsol": 534.64}}, "standard_deviation_of_those_atoms'_levels_in_r²SCAN_eV": {"In": 0.35, "Ga": 0.36, "Zn": 0.21, "O": 0.43}, "electronic_permittivity_in_the_slab's_middle_in_r²SCAN": 4.0, "change_of_the_vacuum_level_from_the_clean_face's_in_r²SCAN_eV": -0.53}, "lines": [{"line": "N 1s", "atom": "N1", "which_is": "N in NH3, bonded to 3 H, and to Ga of the surface", "atoms_like_it_with_itself": 1, "bond_lengths_ang": {"H": [1.01, 1.01, 1.03], "surface Ga": [2.12]}, "hydrogen_bonds": ["donated to O, 1.87 Å from the H"], "height_over_the_clean_face's_outermost_heavy_atom_ang": -0.3, "binding_energy_eV": {"r²SCAN": 405.36, "HSE06": 405.44, "PBEsol": 405.22}, "shifts": [{"from": "free NH3's N bonded to 3 H", "eV": {"r²SCAN": -0.16, "HSE06": -0.08, "PBEsol": -0.3}, "initial-state_part_in_r²SCAN_eV": 1.84, "final-state_part_in_r²SCAN_eV": -2.0}], "in_r²SCAN": {"bader_charge_without_and_with_the_hole_e": [-1.27, -1.28], "species'_gain_of_bader_electrons_with_the_hole": 0.22, "correction_for_the_hole's_images_already_included_eV": 2.77}}, {"line": "Ga 2p3/2", "atom": "Ga2", "which_is": "surface Ga bonded to 4 O, and to N of the species", "atoms_like_it_with_itself": 1, "bond_lengths_ang": {"O": [1.86, 1.91, 1.93, 1.96], "species N": [2.12]}, "height_over_the_clean_face's_outermost_heavy_atom_ang": -2.3, "binding_energy_eV": {"r²SCAN": 1122.23, "HSE06": 1122.39, "PBEsol": 1122.01}, "shifts": [{"from": "the substrate's own line", "eV": {"r²SCAN": 0.51, "HSE06": 0.54, "PBEsol": 0.52}, "initial-state_part_in_r²SCAN_eV": 0.26, "final-state_part_in_r²SCAN_eV": 0.25}], "in_r²SCAN": {"bader_charge_without_and_with_the_hole_e": [1.92, 2.3], "correction_for_the_hole's_images_already_included_eV": 2.53}}], "agreement_of_the_functionals": {"shifts_whose_sign_they_agree_on": 1, "shifts_whose_sign_they_disagree_on": 0, "other_shifts_within_0.1_eV_of_zero_in_one_or_more": 1, "their_mean_span": "0.13 eV, or 38% of the shifts' mean size"}, "clean_face's_top_atoms'_binding_energies_in_r²SCAN_eV": ["Ga bonded to 4 O, 2.0 Å deep: 1121.90", "Ga bonded to 4 O, 2.5 Å deep: 1122.23", "Ga bonded to 5 O, 1.8 Å deep: 1122.26"], "structure": {"about": "In Å, with z along the outward normal. The atoms with lines are numbered, and the rest of the species and the slab's nearest atoms follow.", "cell_ang": [[10.829, 0.0, 0.0], [0.318, 10.751, 0.0], [0.0, 0.0, 23.0]], "atoms": ["N1 0.00 0.00 0.00", "Ga2 0.49 0.20 -2.05", "H -0.66 -0.76 0.05", "H 0.79 -0.21 0.60", "H -0.46 0.86 0.33", "O 1.25 1.89 -1.87", "O -0.69 2.72 0.32", "O -1.36 -0.16 -2.32", "O 1.96 -1.03 -1.80", "O 0.93 0.11 -3.96", "H -1.29 3.43 0.54", "Ga 0.63 3.27 -0.79", "H 3.52 1.33 0.75", "In 2.81 -0.95 -3.84", "Ga 0.74 1.77 -4.78", "In -1.34 -1.82 -3.69", "Zn 1.38 -2.83 -1.58", "O -0.46 -3.03 -2.18", "O -0.76 2.57 -4.06", "Ga 3.14 2.24 -1.58", "O 3.87 1.16 -0.13", "H -2.56 -3.72 0.04", "O 3.91 0.94 -2.77"]}, "run_times": ["the ground state of a slab in VASP, in PBEsol and then r²SCAN and then HSE06, with its answer to a field (109 atoms): 1,717 s on 16 vCPUs (AMD EPYC).", "a core hole of a slab in VASP, in PBEsol and then r²SCAN and then HSE06, 2 runs (109 atoms): 895 to 1,053 s each on 16 vCPUs (AMD EPYC)."]}